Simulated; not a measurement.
{"formula": "Li4Cr3VO8", "space_group": "P2/m", "property": "magnetic ground state among collinear orders", "method": {"name": "r²SCAN+U (U = 1 eV on Cr and 1 eV on V)", "program": "dft", "known_error": "On oxides and halides with a U in our tests, it told rightly whether a magnet has a net moment or is an antiferromagnet in 158 of 184, missed measured ordered moments by 0.3 μB on average, and gave an order to 10 of 11 that really have none. Its competing phases and elements may have used any of our builds. Put on one zero, their energies agreed within 0.13 meV per atom in nine of ten, but about one magnetic run in fifty ended in another state."}, "notes": ["The moments are spins alone, and a site's is that within a sphere whose radius is about 0.4 of its atom's shortest bond.", "A label such as Cr1 counts that element's sites, in the structure's order.", "In our tests on oxides, the gap in r²SCAN with a U missed measured ones by 0.5 eV on average, and was about as often too wide as too narrow."], "caution": "Some of these results are doubtful; see the notes after them.", "structure": {"cell": {"a": 5.035, "b": 5.824, "c": 5.088, "beta": 109.35}, "sites": [["Li", "1a", 0, 0, 0], ["Li", "1b", 0, 0.5, 0], ["Li", "2j", 0.5, 0.2463, 0], ["Cr", "1g", 0.5, 0, 0.5], ["Cr", "2k", 0, 0.2494, 0.5], ["V", "1h", 0.5, 0.5, 0.5], ["O", "2m", 0.2438, 0, 0.7266], ["O", "2n", 0.2359, 0.5, 0.7294], ["O", "4o", 0.2571, 0.2477, 0.2724]], "relaxed_in": "r²SCAN+U (U = 1 eV on Cr and 1 eV on V)", "starting_structure": "a calculated one from the Materials Project"}, "values": {"magnetic_order": "antiferromagnetic", "kind_of_order_is_decided_in_this_method": false, "net_moment_μB_per_formula_unit": 0.0, "site_moments_μB": {"Cr1": [2.42, -2.42], "Cr2": [2.41, -2.41], "V": [1.49, -1.49]}, "list_of_orders": [{"order": "the ground state's order (spins opposed in half of the Cr2–Cr2 pairs at 2.93 Å, half of the Cr1–Cr2 pairs at 2.93 Å and half at 5.06 Å)", "energy_meV_per_magnetic_atom": -40}, {"order": "spins opposed in all of the Cr2–Cr2 pairs at 2.93 Å, half of the Cr1–Cr2 pairs at 2.93 Å and half at 5.06 Å", "energy_meV_per_magnetic_atom": -37}, {"order": "spins opposed in none of the Cr2–Cr2 pairs at 2.93 Å, all of the Cr1–Cr2 pairs at 2.93 Å and none at 5.06 Å", "energy_meV_per_magnetic_atom": -36}, {"order": "Cr opposed to V", "energy_meV_per_magnetic_atom": -33}, {"order": "parallel spins", "energy_meV_per_magnetic_atom": 0}]}, "ground_state": {"method": "r²SCAN+U", "program": "dft", "energy_above_hull_meV_per_atom": 5}, "notes_on_the_results": {"notes": ["By their coarse meshes of k-points, the list's energies can be several meV off.", "The magnetic order is undecided, since the lowest states are too close to rank with confidence. One of them has a net moment of 1.0 μB per formula unit, and the values are for another. Spins are opposed in half of the Cr1–Cr2 pairs at 2.91 Å and in all of the Cr2–V pairs at 2.91 Å.", "This is the lowest state found from 26 collinear starts. The list's distances and energies, per Cr or V atom, are from rougher runs with fewer k-points, on the structure relaxed from parallel spins. With the two compared states relaxed and with the full k-points, this state lies 48 meV per Cr or V atom below parallel spins. The gap depends on the order: in r²SCAN+U and on the same k-points, another state, with a net moment of 1.0 μB per formula unit, has a gap that is 0.28 eV narrower. The list leaves out further states, from −36 up.", "In its magnetic order, a distortion shifts atoms by up to 0.02 Å, which is averaged out in the structure that is given.", "The electrons with a U may settle in several states, and this is the lowest that a search found in this cell."]}}